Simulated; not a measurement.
{"material": "amorphous B₃₆Si₂₇N₂₄C₁₃ at 2.659 g/cm³", "family": "covalent amorphous films", "design": {"base": "B", "second": "N", "second_percent": 24, "third": "C", "third_percent": 13, "fourth": "Si", "fourth_percent": 27, "packing": 95}, "nominal_atomic_percent": {"B": 36.0, "C": 13.0, "N": 24.0, "Si": 27.0}, "method": "One cell of this glass, which learned potentials quenched from the melt and DFT then relaxed. One cell's values scatter about the glass's. Springs hindered gas molecules from forming while it was hot, and where there is Si they also hinder any O from bonding to C or H. The density is an input. So fast a quench leaves far more dangling bonds than a real film has, and the composition may really crystallise or unmix. VASP then calculated the cells in r²SCAN+rVV10 at one k-point, without spin. A cell counts as relaxed if no force is over 0.15 eV/Å. A learned potential proposes how the ions follow a strain or a field, and directions in which it slides are pinned. That can leave one cell's modulus a fifth too high. The moduli are Voigt's averages, an upper bound. Neighbours are counted within 0.4 Å of the sum of their covalent radii but not across four-membered rings, and their means are over the atoms other than hydrogen. The mean bond length averages each kind of bond's median, and leaves out bonds to hydrogen. The formation energy is from the elements' crystals and molecules, whose runs had their own cutoff and k-meshes, with no correction. The electrons' responses are plain r²SCAN's. The spectrum is of independent electrons on a finer mesh, with the empty bands raised by HSE06's shift. The index is at 633 nm, from ε∞ in a finite field, with that spectrum's dispersion. A defect's absorption can pull a cell's index below √ε∞.", "check_against_measurements": {"summary": "Against measurements on deposited films, at their measured densities, this method's mean error, and its root-mean-square error in a change, were: Young's modulus 15% high and 31% (9 cases, and 4 with no value); index 31% high and 76% (10 cases, and 7 with no value); dielectric constant κ 4% low and 23% (13 cases, and 1 with no value). Over amorphous materials of all sorts, they were 1% high and 2% for 50 bond lengths, and 1% high and 13% for 53 coordination numbers. The index did no better than predicting no change. No formation energy or thermal conductivity was compared.", "properties": {"Young's modulus": {"bar": "missed, with an error in a change of 31%, against a bar of 22% and 143% for predicting no change", "least_change_taken_as_resolved": "37%"}, "dielectric constant κ": {"bar": "missed, with an error in a change of 23%, against a bar of 15% and 40% for predicting no change", "least_change_taken_as_resolved": "27%"}, "mean bond length": {"bar": "missed, with an error in a change of 2.7% among films, against a bar of 2% and 22% for predicting no change", "least_change_taken_as_resolved": "4%"}, "mean coordination number": {"bar": "missed, with an error in a change of 13% (15% among films), against a bar of 10% and 69% for predicting no change", "least_change_taken_as_resolved": "17%"}}, "failed": {"refractive index": "an error in a change of 76%, against a bar of 3.5% and 18% for predicting no change"}}, "atoms_in_the_cell": {"B": 36, "C": 13, "N": 24, "Si": 27}, "density_g_per_cm3": 2.659, "youngs_modulus_gpa": 241.276, "mean_coordination": 3.82, "mean_bond_length_angstrom": 1.774, "formation_energy_ev_per_atom": -0.258, "pressure_gpa": -1.04, "bulk_modulus_gpa": 149.443, "shear_modulus_gpa": 98.007, "failures": [], "structure_from_the_learned_potential": {"cubic_cell_side_angstrom": 10.079, "positions_angstrom": {"B": [[5.781, 5.215, 9.878], [3.883, 2.79, 1.135], [8.665, 9.086, 9.217], [9.779, 1.5, 3.782], [5.192, 8.907, 9.769], [5.03, 9.997, 2.248], [6.254, 1.204, 1.781], [6.608, 4.221, 5.514], [5.42, 2.858, 1.711], [2.226, 6.531, 7.542], [6.001, 6.649, 5.023], [6.789, 5.528, 1.173], [1.423, 7.855, 8.455], [1.74, 9.207, 9.57], [2.627, 2.889, 0.016], [4.934, 8.92, 4.782], [2.459, 0.62, 9.122], [5.321, 8.515, 1.361], [0.25, 8.357, 9.983], [1.738, 0.79, 1.305], [8.973, 2.956, 5.734], [3.978, 9.674, 0.924], [6.363, 3.907, 0.828], [4.776, 0.46, 9.489], [8.508, 2.976, 8.137], [6.221, 5.629, 7.35], [0.009, 10.005, 9.699], [6.127, 8.008, 2.83], [7.562, 6.703, 9.201], [4.746, 1.226, 0.963], [9.03, 4.924, 9.947], [7.536, 2.916, 0.254], [9.028, 1.562, 1.436], [9.884, 9.64, 2.068], [1.828, 8.263, 1.959], [9.816, 7.22, 8.727]], "C": [[8.046, 6.183, 0.491], [4.51, 10.078, 3.782], [7.572, 1.424, 0.839], [1.498, 5.279, 6.777], [9.291, 2.506, 2.685], [5.161, 1.692, 6.123], [7.941, 1.476, 7.863], [7.629, 8.181, 2.749], [2.274, 0.424, 5.789], [7.516, 2.912, 5.203], [9.055, 5.732, 3.128], [7.647, 9.509, 5.721], [8.349, 7.792, 8.399]], "N": [[2.099, 1.562, 0.054], [3.488, 6.541, 6.814], [0.163, 8.251, 1.522], [8.895, 6.466, 6.165], [0.086, 4.56, 0.847], [8.424, 3.589, 9.418], [4.612, 9.005, 6.209], [2.171, 3.871, 9.11], [9.928, 5.661, 8.837], [2.029, 1.275, 2.735], [1.983, 8.653, 3.407], [6.196, 6.894, 6.519], [2.398, 9.399, 0.986], [0.036, 0.59, 1.018], [5.865, 4.387, 6.749], [9.181, 3.654, 7.025], [10.001, 2.099, 5.15], [3.711, 0.725, 8.37], [6.554, 5.792, 8.706], [6.46, 5.361, 4.587], [6.086, 2.205, 2.964], [4.738, 7.811, 8.918], [9.596, 0.034, 3.423], [5.53, 7.726, 4.186]], "Si": [[2.294, 4.841, 3.242], [1.293, 7.798, 4.723], [7.831, 7.879, 6.662], [9.33, 6.835, 4.534], [2.629, 0.085, 3.902], [0.039, 4.304, 2.527], [4.931, 3.418, 9.549], [8.406, 9.056, 4.162], [3.911, 0.424, 6.684], [2.588, 6.374, 1.383], [1.136, 1.759, 6.388], [9.662, 0.563, 7.819], [4.851, 1.754, 4.239], [2.308, 3.682, 7.367], [1.295, 5.155, 9.887], [7.268, 5.153, 3.044], [7.165, 0.441, 9.39], [7.066, 1.203, 6.226], [4.661, 6.823, 0.356], [9.799, 5.264, 7.106], [3.068, 2.699, 2.941], [1.12, 9.091, 6.664], [8.822, 7.112, 1.856], [4.718, 3.171, 7.214], [7.61, 2.965, 3.389], [2.488, 5.952, 5.384], [4.7, 7.652, 7.226]]}}, "structure_relaxed_by_dft": {"cubic_cell_side_angstrom": 10.079, "positions_angstrom": {"B": [[5.689, 5.204, 9.851], [3.929, 2.97, 1.104], [8.699, 9.065, 9.237], [9.783, 1.539, 3.795], [5.242, 8.848, 9.798], [5.081, 9.933, 2.243], [6.343, 1.149, 1.811], [6.617, 4.196, 5.498], [5.389, 2.624, 1.789], [2.162, 6.513, 7.541], [5.981, 6.612, 5.03], [6.721, 5.471, 1.169], [1.411, 7.858, 8.474], [1.755, 9.252, 9.546], [2.677, 2.982, 0.007], [4.943, 8.889, 4.777], [2.511, 0.658, 9.142], [5.395, 8.422, 1.363], [0.292, 8.407, 9.945], [1.895, 0.829, 1.333], [8.965, 2.957, 5.758], [4.046, 9.625, 0.913], [6.176, 3.86, 0.813], [4.841, 0.437, 9.503], [8.462, 3.0, 8.17], [6.203, 5.62, 7.35], [0.029, 10.065, 9.702], [6.142, 7.922, 2.865], [7.523, 6.687, 9.202], [4.859, 1.151, 0.968], [8.983, 4.922, 9.963], [7.442, 2.94, 0.271], [9.067, 1.613, 1.426], [9.927, 9.684, 2.037], [1.842, 8.269, 1.947], [9.77, 7.217, 8.709]], "C": [[7.988, 6.158, 0.494], [4.545, 10.027, 3.776], [7.621, 1.456, 0.858], [1.432, 5.295, 6.736], [9.331, 2.525, 2.689], [5.182, 1.681, 6.136], [7.941, 1.483, 7.89], [7.708, 8.019, 2.936], [2.273, 0.419, 5.818], [7.532, 2.897, 5.214], [9.065, 5.66, 3.107], [7.614, 9.52, 5.712], [8.316, 7.808, 8.4]], "N": [[2.248, 1.614, 0.119], [3.41, 6.575, 6.769], [0.17, 8.274, 1.479], [8.83, 6.501, 6.125], [0.073, 4.563, 0.819], [8.349, 3.617, 9.44], [4.626, 9.001, 6.203], [2.154, 3.895, 9.07], [9.883, 5.699, 8.822], [2.17, 1.316, 2.735], [1.933, 8.681, 3.407], [6.16, 6.878, 6.517], [2.442, 9.41, 0.98], [0.048, 0.633, 1.012], [5.895, 4.368, 6.737], [9.146, 3.665, 7.043], [10.001, 2.114, 5.162], [3.761, 0.697, 8.396], [6.527, 5.779, 8.703], [6.456, 5.333, 4.58], [6.128, 2.129, 3.035], [4.693, 7.809, 8.898], [9.575, 0.073, 3.399], [5.493, 7.666, 4.192]], "Si": [[2.353, 4.903, 3.21], [1.142, 7.881, 4.715], [7.767, 7.891, 6.659], [9.216, 6.804, 4.472], [2.668, 0.073, 3.917], [0.071, 4.276, 2.496], [4.97, 3.318, 9.444], [8.353, 9.183, 4.145], [3.925, 0.41, 6.7], [2.569, 6.407, 1.338], [1.157, 1.806, 6.399], [9.709, 0.68, 7.852], [4.884, 1.689, 4.285], [2.285, 3.718, 7.319], [1.273, 5.174, 9.857], [7.249, 5.11, 3.033], [7.219, 0.463, 9.411], [7.082, 1.219, 6.248], [4.621, 6.799, 0.314], [9.736, 5.272, 7.086], [3.167, 2.76, 2.999], [1.044, 9.132, 6.696], [8.857, 7.068, 1.839], [4.703, 3.19, 7.153], [7.642, 2.954, 3.406], [2.393, 6.03, 5.355], [4.653, 7.647, 7.219]]}}, "run_times": ["melt and quenches on learned NEPs in LAMMPS, and an anneal on PET-MAD-S 1.6, 6 runs (100 atoms): 4,146 to 4,986 s each on 4 vCPUs (AMD EPYC).", "r²SCAN+rVV10 relaxation in VASP, 6 runs (100 atoms): 495 to 751 s each on 16 vCPUs (AMD EPYC).", "r²SCAN response to a field in VASP, 4 runs (100 atoms): 1,333 to 1,641 s each on 16 vCPUs (AMD EPYC).", "r²SCAN+rVV10 force constants in VASP, 3 runs (100 atoms): 311 to 735 s each on 16 vCPUs (AMD EPYC, Intel Xeon).", "r²SCAN+rVV10 elastic constants in VASP, 5 runs (100 atoms): 562 to 1,075 s each on 16 vCPUs (AMD EPYC, Intel Xeon).", "HSE06 levels in VASP, 4 runs (100 atoms): 67 to 113 s each on 16 vCPUs (AMD EPYC, Intel Xeon).", "r²SCAN optical spectrum in VASP, 4 runs (100 atoms): 237 to 381 s each on 16 vCPUs (AMD EPYC, Intel Xeon).", "r²SCAN+rVV10 force constants in VASP, with no result: 217 s on 16 vCPUs (Intel Xeon).", "r²SCAN+rVV10 elastic constants in VASP, with no result: 281 s on 16 vCPUs (AMD EPYC)."]}